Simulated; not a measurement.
{"formula": "Hf2Pt9Sb", "space_group": "P4/mmm", "property": "Mössbauer parameters", "of": {"nucleus": "121Sb"}, "method": {"name": "r²SCAN", "program": "dft", "known_error": "In our tests its isomer shifts missed 16 measured ones by 0.5 mm/s on average, and its quadrupole couplings missed 83 measured ones of various elements, three of them Sb's, by 10% in the median."}, "notes": ["The parameters are for atoms at rest. Velocities are for the γ ray of 37.13 keV. The coupling is eQVzz, for the ground level's tabulated quadrupole moment Q of −543 mb (Stone, IAEA, INDC(NDS)-0833, 2021).", "The isomer shift is against InSb, from the density at the nucleus by a straight line that is fitted to the measured shifts of 16 sites. In our tests that line put InSb itself at +0.47 mm/s, and not at zero. How well it ranks similar crystals hasn't been tested.", "Spin–orbit coupling is left out, which can move the gradients at and beside Hf, Pt and Sb. In our tests it moved some heavy elements' by next to nothing, and Bi's in Bi₂Se₃ by over half."], "caution": "Some of these results are doubtful; see the notes after them.", "values": {"sites": {"Sb": {"isomer_shift_mm_per_s": 0.76, "quadrupole_coupling_mm_per_s": -2.79, "Vzz_1e21_V_per_m2": 6.37, "asymmetry": 0, "Vzz_axis": "along c"}}}, "structure": {"cell": {"a": 4.015, "c": 12.131}, "sites": [["Hf", "2g", 0, 0, 0.3353], ["Pt", "1c", 0.5, 0.5, 0], ["Pt", "2e", 0, 0.5, 0.5], ["Pt", "2h", 0.5, 0.5, 0.3354], ["Pt", "4i", 0, 0.5, 0.1735], ["Sb", "1a", 0, 0, 0]], "relaxed_in": "r²SCAN", "starting_structure": "a calculated one from the Alexandria database"}, "ground_state": {"method": "r²SCAN", "program": "dft", "energy_above_hull_meV_per_atom": 45, "magnetic_order": "none"}, "notes_on_the_results": {"notes": ["At Sb, a coarser mesh of k-points changes the quadrupole coupling by 0.27 mm/s.", "By Löwdin's projections, Sb's valence shell holds 1.67 s and 3.24 p electrons, of which the p orbital along the axis of Vzz holds 1.05 electrons, and the two across it 1.10 each on average. These counts move charge from anions to cations, so they compare only between sites with like neighbours, and to about 0.03 electron. In our tests an imbalance of under 0.2 electron followed the gradient poorly. In a few test crystals an s electron was worth about −19 mm/s of shift, and a p electron +1."]}, "run_times": {"this_property": ["r²SCAN single point with electric field gradients (12 atoms, 968 k-points): 12 s on 16 vCPUs (AMD EPYC).", "r²SCAN single point with electric field gradients (12 atoms, 432 k-points): 43 s on 4 vCPUs (Intel Xeon).", "r²SCAN single point (12 atoms, 432 k-points): 23 s on 4 vCPUs (AMD EPYC).", "Together these used 7.6 vCPU-minutes."]}}